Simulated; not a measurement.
{"defect": "interstitial B", "place": "2.0 Å into the amorphous SiO₂ from interface 1, the Si face, (0001), of 4H-SiC under SiO₂", "stack": "SiO₂ on the polar faces of 4H-SiC", "series": ["an interstitial at one place by the interface (at atom O253) in a stack of SiO₂ on the polar faces of 4H-SiC, by its element"], "model": "The clean cell has 282 atoms and is 11.1 × 11.1 Å in the plane. It repeats 15 Å of 4H-SiC and 11 Å of amorphous SiO₂, with no vacuum. In the plane the 4H-SiC has r²SCAN's lattice constant (a = 3.078 Å). The film is one small, fully bonded network of about 2.2 g/cm³, which stands in for the glass. Interface 1 has 11 Si–O bonds to the film, with one C adatom on three Si. Interface 2 has eight C–Si and three C–O bonds to the film. The cell is one of 48 networks that were annealed by switching bonds under a model of springs, with eight H atoms on chosen sorts of site. The learned potential PET-MAD relaxed the lowest, and r²SCAN chose among eight for a low energy, a clean gap, a small field in the channel and a usual density. The cell was aged until 47 anneals and pushes with PET-MAD proposed nothing that r²SCAN put 0.01 eV lower. r²SCAN then relaxed its atoms and its period. A real interface has many local structures, and this is only one.", "method": "Plane-wave PAW DFT in our DFT code, with waves that fade out about a cutoff of 510 eV and end at 561, the one k-point (¼, ¼, ¼) and 0.01 eV of Gaussian smearing. The meta-GGA r²SCAN and the screened hybrid HSE06 each relaxed all the atoms, at a fixed lattice. The learned potential PET-MAD, which knows no charge, relaxed 78 starts near this site and proposed 32 forms. Rough neutral single points, and then the relaxed states' orbitals, suggested which charges could be stable with the Fermi level between about -1.6 and 4.7 eV on HSE06's scale below. No charge past ±4 was tried, nor past ±2 in a cell that differs from the clean one only by an O atom or an added H. r²SCAN relaxed the likeliest forms, and some that were built by rule, with the charge +3, +2, +1, 0, −1, −2 or −3. In each charge that it held, it also relaxed any new form among the lowest two that another learned potential found from those forms and 32 or more distortions. That search had two rounds, whose starts and forms are counted together, repeats included. The second had more and other distortions, and handed up to twice as many forms to r²SCAN. HSE06 relaxed the lowest of them and further starts, with the charge +3, +2, +1, 0 or −1. Each charge's lowest state was then solved again, in every functional, with a free spin and a search for lower electronic states. A charge counts only if it stays at the defect. Its periodic images are removed by this study's own solution of Komsa and Pasquarello's model, with a Gaussian charge and a fitted dipole between layers of calculated permittivity, lined up at the far atoms. As a check, HSE06 relaxed each state again in a cell of twice the area, without that search. A layer's band edges are calculated apart, in the same functional on a k-mesh, and lined up by the potential at its inner atoms. They are the bulk material's, and lack a thin layer's confinement, though a monolayer's are those of the lone sheet. A crystal's have r²SCAN's shift from spin–orbit coupling, which nothing else has, and a glass's lie in the tails of its bands. No energy has vibrations or temperature.", "known_errors": "Against 10 measured levels of dangling bonds at Si and SiC under SiO₂, HSE06 was 0.58 eV off on average (28% of the gap). That failed our check, as it did no better between like cases than predicting no change. On Si its +1/0 levels were on average 0.31 eV too low (28%), and its 0/−1 levels 0.13 eV too high (12%). On SiC those of a C adatom over a second-layer C, which may not be the measured centre, were 2.01 eV too high (62%). On the hollow site, which was tried afterwards, its +1/0 level was 0.43 eV too low (13%), and its 0/−1 level 0.92 eV too high (28%). Against 46 measured levels of main-group defects in bulk crystals, placed in the middle of such stacks' channels, HSE06 gave a value for 43, and was 0.13 eV off on average (7% of the gap). That missed our marks, but beat predicting no change between like cases. Against 24 measured levels of transition metals placed likewise, HSE06 was 0.18 eV off on average (13% of the gap). That passed our check. Against 9 measured levels in insulators, which are less surely assigned, HSE06 gave a value for 7, and was 0.54 eV off on average (8% of the insulator's calculated gap), mostly too low. That missed our marks, but beat predicting no change between like cases. Against 36 measured valence offsets at insulators, HSE06 was 0.73 eV off on average (36% of their size), mostly too low. That missed our marks, but beat predicting no change between like cases. HSE06's isotropic hyperfine couplings were a median of 22% from 9 measured ones. That missed our marks, but beat predicting no change between like cases. This stack's HSE06 barrier for holes from 4H-SiC into amorphous SiO₂, at its (0001) face, is 0.64 eV (23%) under the median of 4 laboratories' measurements, which span 1.1 eV. This stack's HSE06 barrier for electrons from the valence edge of 4H-SiC into amorphous SiO₂, at its (0001) face, is 0.72 eV (12%) under one laboratory's measurement. A 4×4 k-mesh moved r²SCAN's formation energies of seven defects by up to 0.03 eV (about 1%) in a stack on Si that is 12 Å wide, and a Si vacancy's by 0.18 eV (about 5%) in one of 11 Å. The search for forms had one round unless the method says two, and it can miss a lower one, above all in a glass. After one round, a harder search put some charge over 0.1 eV lower in r²SCAN in 18 of 70 random defects, by 0.55 eV on average (19% of those formation energies) and up to 1.3. After two, a third round did so in 8 of 50 others, by 0.47 eV on average (23% of those formation energies) and up to 1.0. A state with fewer than two unpaired electrons had our DFT code's light search for lower electronic states, and its standard one lowered none of 180 such states. In 139 defects, VASP's r²SCAN levels on the same structures differed by 0.02 eV on average (0.8% of the first layer's HSE06 gap).", "notes": ["In HSE06's charge 0 the defect's rebonding has left Si171 short of a bond, about 4 Å away and 0.8 Å into the 4H-SiC from interface 1, the Si face, (0001), of 4H-SiC under SiO₂. In charge 0 an unpaired electron is centred there. A carrier on such an atom counts as staying at the defect, but the place given and the model of the images don't follow it there. ", "In HSE06's charge 0 and −1 one of the stack's own H atoms has left its bond (Si171–H183), which makes another defect. Its energy and levels include that reaction.", "The defect may have further levels in its own layer's wider gap, since a charge whose orbital lies in the bands of 4H-SiC can't be kept on it here.", "At a level outside the gap of 4H-SiC, one of the two charges would in time give its carrier to those bands. It stays at the defect here, since this thin cell's gap is wider or its own atoms hold it."], "conventions": "Edges, levels and orbitals count from each functional's own valence edge of 4H-SiC, where that layer comes nearest to the defect. A formation energy has the Fermi level there, and exchanges atoms with α-rhombohedral B. A solid element has its r²SCAN structure, a dense k-mesh, and no spin unless it's Cr, Mn, Fe, Co or Ni. Atoms keep their numbers in the clean stack. The near atoms' places count from the defect's centre, with z across the layers. Each is at its periodic image nearest that, so a bond may cross the cell's edge. An IAO charge is an atom's charge in our DFT code's intrinsic atomic orbitals. A distortion includes any shift of whole layers against each other, which so small a cell can exaggerate.", "band_edges_eV": {"HSE06": {"4H-SiC": {"valence": 0.0, "conduction": 3.13}, "amorphous SiO₂": {"valence": -2.26, "conduction": 5.21}}, "HISS": {"4H-SiC": {"valence": 0.0, "conduction": 3.67}, "amorphous SiO₂": {"valence": -2.62, "conduction": 5.92}}, "TASK": {"4H-SiC": {"valence": 0.0, "conduction": 2.96}, "amorphous SiO₂": {"valence": -2.09, "conduction": 6.41}}, "r²SCAN": {"4H-SiC": {"valence": 0.0, "conduction": 2.6}, "amorphous SiO₂": {"valence": -1.84, "conduction": 4.53}}, "G₀W₀ from HSE06, in the bulk crystal, on HSE06's scale, with no like correction to the defect's levels": {"known_error": "G₀W₀'s edges aren't shown to be better than the hybrids'. It has no vertex terms or vibrations, its gap of Si is 1.41 eV, or 26% over the 1.12 measured at room temperature, and a start from r²SCAN made seven crystals' gaps 6 to 15% narrower.", "4H-SiC": {"valence": -0.68, "conduction": 3.01}}}, "lowest held charges as the Fermi level rises through the gap of 4H-SiC": {"HSE06": ["+1", "0", "−1"], "HISS": ["+3", "+1", "0", "−1"], "TASK": ["+1", "0", "−1"], "r²SCAN": ["+1", "0", "−1"]}, "charge_transition_levels": [{"charges": "+3/+2", "eV": {"HSE06": 0.87, "HISS": 1.18, "TASK": 0.19, "r²SCAN": 0.38}, "against 4H-SiC": {"in the gap": ["HSE06", "HISS", "TASK", "r²SCAN"]}, "in_HSE06": {"both_charges_can_be_the_lowest": false, "mass_weighted_distortion_angstrom_root_u": 14.3, "note": "The two charges differ in their bonds, so the distortion and any relaxation energy include that rebonding, which may have a barrier.", "from the edges of 4H-SiC, eV": {"over_valence": 0.87, "under_conduction": 2.26}, "from the edges of amorphous SiO₂, eV": {"over_valence": 3.13, "under_conduction": 4.34}, "at the fixed atoms of charge +3": {"vertical_level_eV": 2.68, "relaxation_energy_eV": 1.81}, "eV in a cell of twice the area": 0.85}}, {"charges": "+3/+1", "eV": {"HSE06": -0.19, "HISS": 0.06, "TASK": -0.77, "r²SCAN": -0.58}, "against 4H-SiC": {"under the valence edge": ["HSE06", "TASK", "r²SCAN"], "in the gap": ["HISS"]}, "in_HSE06": {"both_charges_can_be_the_lowest": true, "mass_weighted_distortion_angstrom_root_u": 15.4, "note": "The two charges differ in their bonds, so the distortion and any relaxation energy include that rebonding, which may have a barrier.", "from the edges of 4H-SiC, eV": {"over_valence": -0.19, "under_conduction": 3.33}, "from the edges of amorphous SiO₂, eV": {"over_valence": 2.07, "under_conduction": 5.41}, "eV in a cell of twice the area": -0.24}}, {"charges": "+2/+1", "eV": {"HSE06": -1.26, "HISS": -1.06, "TASK": -1.74, "r²SCAN": -1.54}, "against 4H-SiC": {"under the valence edge": ["HSE06", "HISS", "TASK", "r²SCAN"]}, "in_HSE06": {"both_charges_can_be_the_lowest": false, "mass_weighted_distortion_angstrom_root_u": 9.5, "note": "The two charges differ in their bonds, so the distortion and any relaxation energy include that rebonding, which may have a barrier.", "from the edges of 4H-SiC, eV": {"over_valence": -1.26, "under_conduction": 4.39}, "from the edges of amorphous SiO₂, eV": {"over_valence": 1.0, "under_conduction": 6.47}, "at the fixed atoms of charge +2": {"vertical_level_eV": 2.12, "relaxation_energy_eV": 3.37}, "eV in a cell of twice the area": -1.33}}, {"charges": "+1/0", "eV": {"HSE06": 2.18, "HISS": 2.55, "TASK": 1.72, "r²SCAN": 1.64}, "against 4H-SiC": {"in the gap": ["HSE06", "HISS", "TASK", "r²SCAN"]}, "in_HSE06": {"both_charges_can_be_the_lowest": true, "mass_weighted_distortion_angstrom_root_u": 9.6, "note": "The two charges differ in their bonds, so the distortion and any relaxation energy include that rebonding, which may have a barrier.", "from the edges of 4H-SiC, eV": {"over_valence": 2.18, "under_conduction": 0.95}, "from the edges of amorphous SiO₂, eV": {"over_valence": 4.44, "under_conduction": 3.03}, "at the fixed atoms of charge 0": {"vertical_level_eV": 0.74, "relaxation_energy_eV": 1.44}, "eV in a cell of twice the area": 2.15}}, {"charges": "0/−1", "eV": {"HSE06": 2.62, "HISS": 3.12, "TASK": 2.42, "r²SCAN": 2.24}, "against 4H-SiC": {"in the gap": ["HSE06", "HISS", "TASK", "r²SCAN"]}, "in_HSE06": {"both_charges_can_be_the_lowest": true, "mass_weighted_distortion_angstrom_root_u": 1.8, "from the edges of 4H-SiC, eV": {"over_valence": 2.62, "under_conduction": 0.51}, "from the edges of amorphous SiO₂, eV": {"over_valence": 4.88, "under_conduction": 2.59}, "at the fixed atoms of charge 0": {"vertical_level_eV": 3.25, "relaxation_energy_eV": 0.63}, "at the fixed atoms of charge −1": {"vertical_level_eV": 1.81, "relaxation_energy_eV": 0.81}, "eV in a cell of twice the area": 2.65}}], "U = E(q+1) + E(q−1) − 2E(q), in eV, by q": {"+2": {"HSE06": -2.13, "HISS": -2.24, "TASK": -1.93, "r²SCAN": -1.92}, "+1": {"HSE06": 3.44, "HISS": 3.61, "TASK": 3.47, "r²SCAN": 3.18}, "0": {"HSE06": 0.44, "HISS": 0.57, "TASK": 0.7, "r²SCAN": 0.6}}, "charge_states": [{"charge": "+3", "formation_energy_eV": {"HSE06": 0.64, "HISS": -0.12, "r²SCAN": 1.91}, "in_HSE06": {"net_spin_moment_mu_B": 0, "atoms": [{"atom": "B283", "bonds_angstrom": {"O238": 1.353, "O232": 1.404, "O253": 1.418}, "bond_angles_degrees": [101.7, 127.5, 130.1], "iao_charge": 0.73}], "new_bonds_angstrom": {"O232–B283": 1.4, "O238–B283": 1.35, "O253–B283": 1.42}, "largest_move_of_a_host_atom_angstrom": {"within 5 Å": 0.49, "beyond": 1.52}, "included_correction_for_periodic_images_eV": 1.33, "near_atoms_angstrom": {"Si220": [-0.47, -0.34, 0.45], "O241": [-0.18, 0.42, -0.97], "O235": [0.99, -0.45, 1.15], "O236": [-1.44, 0.54, 1.41], "O264": [-1.12, -1.82, 0.44], "Si174": [0.02, 0.62, -2.62], "Si218": [2.01, 0.35, 2.07], "O257": [1.24, -2.43, -1.1], "H183": [-2.26, -1.41, -1.31], "O250": [2.51, 1.73, 1.27], "O225": [-2.76, 1.7, -1.1], "C161": [1.39, -0.51, -3.24], "O222": [3.44, 0.01, -1.04], "O253": [1.67, 3.12, -0.9], "B283": [0.45, 3.61, -0.36], "Si173": [1.02, -2.27, -2.74], "O254": [1.29, 0.87, 3.38], "C156": [-1.65, 0.24, -3.35], "O238": [-0.77, 3.58, -0.94], "O232": [0.82, 3.91, 0.96]}}, "change of HSE06's formation energy in a cell of twice the area, eV": 0.08, "higher_forms_without_the_electronic_search": {"HSE06": [{"eV_higher": 0.13, "net_spin_moment_mu_B": 0, "new_bonds_angstrom": {"C162–B283": 1.84, "O238–B283": 1.47, "O241–B283": 1.5, "O253–B283": 1.49}}], "r²SCAN": [{"eV_higher": 0.2, "net_spin_moment_mu_B": 0, "new_bonds_angstrom": {"C162–B283": 1.86, "O238–B283": 1.47, "O241–B283": 1.5, "O253–B283": 1.49}}, {"eV_higher": 0.33, "net_spin_moment_mu_B": 0, "new_bonds_angstrom": {"C162–B283": 1.58, "O238–B283": 1.4, "O253–B283": 1.4}, "broken_bonds_angstrom": {"Si147–C162": 2.39}}, {"eV_higher": 0.36, "net_spin_moment_mu_B": 0, "new_bonds_angstrom": {"O222–B283": 1.36, "O250–B283": 1.4, "O253–B283": 1.41}}, {"eV_higher": 0.51, "net_spin_moment_mu_B": 0, "new_bonds_angstrom": {"O225–B283": 1.36, "O236–B283": 1.43, "O241–B283": 1.37}, "broken_bonds_angstrom": {"Si174–O241": 2.32}}, {"eV_higher": 0.91, "net_spin_moment_mu_B": 0, "new_bonds_angstrom": {"O225–B283": 1.42, "O238–B283": 1.42, "O241–B283": 1.35}}, {"eV_higher": 0.98, "net_spin_moment_mu_B": 0, "new_bonds_angstrom": {"O225–B283": 1.52, "O236–B283": 1.6, "O238–B283": 1.48, "O241–B283": 1.44}}, {"eV_higher": 1.14, "net_spin_moment_mu_B": 0, "new_bonds_angstrom": {"O225–B283": 1.43, "O236–B283": 1.45, "O241–B283": 1.32}, "broken_bonds_angstrom": {"Si220–O241": 3.09}}]}}, {"charge": "+2", "formation_energy_eV": {"HSE06": 1.52, "HISS": 1.06, "r²SCAN": 2.29}, "in_HSE06": {"net_spin_moment_mu_B": 1, "atoms": [{"atom": "B283", "bonds_angstrom": {"O241": 1.315, "O225": 1.426, "O236": 1.453}, "bond_angles_degrees": [115.2, 121.1, 123.2], "iao_charge": 0.68}, {"atom": "Si220", "bonds_angstrom": {"O235": 1.6, "O264": 1.603, "O236": 1.812}, "bond_angles_degrees": [102.4, 102.7, 115.5], "iao_charge": 1.41, "iao_charge_in_the_clean_stack": 1.83}, {"atom": "O241", "bonds_angstrom": {"B283": 1.315, "Si174": 1.728}, "bond_angles_degrees": [130.2], "iao_charge": -0.6, "iao_charge_in_the_clean_stack": -0.9}], "new_bonds_angstrom": {"O225–B283": 1.43, "O236–B283": 1.45, "O241–B283": 1.32}, "broken_bonds_angstrom": {"Si220–O241": 3.07}, "largest_move_of_a_host_atom_angstrom": {"within 5 Å": 1.3, "beyond": 0.37}, "hirshfeld_spins": {"Si220": 0.66}, "hyperfine_couplings_MHz": [{"atom": "Si220", "isotope": "Si-29", "isotropic": -1296.3, "principal_values": [-1415.2, -1237.6, -1236.1]}, {"atom": "O236", "isotope": "O-17", "isotropic": -90.8, "principal_values": [-105.6, -83.7, -83.1]}, {"atom": "O264", "isotope": "O-17", "isotropic": -54.7, "principal_values": [-82.4, -41.6, -40.2]}, {"atom": "O235", "isotope": "O-17", "isotropic": -38.5, "principal_values": [-68.2, -24.2, -23.1]}], "localised_orbitals": [{"eV": 1.47, "spin": "down", "filling": 0.0, "share_on_the_near_atoms": 0.86, "largest_shares": {"Si220": 0.58}}], "included_correction_for_periodic_images_eV": 0.63, "near_atoms_angstrom": {"O241": [-0.31, 0.66, -1.02], "O235": [0.84, -0.48, 1.33], "B283": [-1.43, 0.91, -0.38], "Si220": [-0.68, -0.84, 1.63], "O236": [-1.57, 0.62, 1.04], "O264": [-1.31, -2.01, 0.73], "Si174": [0.05, 0.74, -2.71], "H183": [-2.16, -1.34, -1.27], "O257": [1.17, -2.42, -1.05], "Si218": [2.03, 0.41, 2.03], "O225": [-2.52, 1.62, -0.96], "O250": [2.4, 1.73, 1.18], "C161": [1.39, -0.48, -3.19], "O222": [3.48, 0.01, -1.04], "Si173": [1.01, -2.25, -2.68], "C156": [-1.63, 0.25, -3.37], "O254": [1.43, 0.88, 3.44]}}, "change of HSE06's formation energy in a cell of twice the area, eV": 0.06, "higher_forms_without_the_electronic_search": {"r²SCAN": [{"eV_higher": 0.24, "net_spin_moment_mu_B": 1, "new_bonds_angstrom": {"C162–B283": 1.63, "Si174–B283": 2.1, "O238–B283": 1.52, "O253–B283": 1.51}, "broken_bonds_angstrom": {"C162–Si174": 2.54}}, {"eV_higher": 0.35, "net_spin_moment_mu_B": 1, "new_bonds_angstrom": {"O222–B283": 1.46, "O250–B283": 1.5, "O253–B283": 1.54}}, {"eV_higher": 1.09, "net_spin_moment_mu_B": 1, "new_bonds_angstrom": {"O225–B283": 1.36, "O236–B283": 1.45, "O241–B283": 1.34}, "broken_bonds_angstrom": {"Si174–O241": 2.58}}, {"eV_higher": 1.13, "net_spin_moment_mu_B": 1, "new_bonds_angstrom": {"O232–B283": 1.43, "O238–B283": 1.36, "O253–B283": 1.37}, "broken_bonds_angstrom": {"Si169–O253": 2.54}}]}}, {"charge": "+1", "formation_energy_eV": {"HSE06": 0.26, "HISS": -0.01, "r²SCAN": 0.75}, "in_HSE06": {"net_spin_moment_mu_B": 0, "atoms": [{"atom": "B283", "bonds_angstrom": {"O241": 1.327, "O225": 1.508, "Si220": 1.986}, "bond_angles_degrees": [109.4, 116.8, 132.3], "iao_charge": 0.19}, {"atom": "Si220", "bonds_angstrom": {"O264": 1.615, "O236": 1.618, "O235": 1.633, "B283": 1.986}, "bond_angles_degrees": [104.7, 108.1, 109.6, 110.3, 111.6, 112.3], "iao_charge": 1.6, "iao_charge_in_the_clean_stack": 1.83}, {"atom": "O241", "bonds_angstrom": {"B283": 1.327, "Si174": 1.65}, "bond_angles_degrees": [126.9], "iao_charge": -0.61, "iao_charge_in_the_clean_stack": -0.9}], "new_bonds_angstrom": {"Si220–B283": 1.99, "O225–B283": 1.51, "O241–B283": 1.33}, "broken_bonds_angstrom": {"Si220–O241": 2.73}, "largest_move_of_a_host_atom_angstrom": {"within 5 Å": 0.99, "beyond": 0.41}, "included_correction_for_periodic_images_eV": 0.13, "near_atoms_angstrom": {"O241": [-0.12, 0.71, -1.23], "O235": [0.59, -0.42, 1.34], "B283": [-1.29, 0.57, -0.61], "Si220": [-1.02, -0.49, 1.05], "O264": [-1.48, -2.02, 0.8], "H183": [-2.03, -1.22, -1.32], "Si218": [1.78, 0.44, 2.03], "O257": [1.18, -2.38, -1.07], "O236": [-1.88, 0.2, 2.23], "Si174": [0.13, 0.75, -2.86], "O225": [-2.42, 1.43, -1.09], "O250": [2.24, 1.74, 1.18], "O222": [3.46, -0.01, -1.08], "C161": [1.44, -0.5, -3.29], "Si173": [1.05, -2.25, -2.71], "O254": [1.18, 0.94, 3.43], "C156": [-1.57, 0.23, -3.46]}}, "change of HSE06's formation energy in a cell of twice the area, eV": -0.02, "higher_forms_without_the_electronic_search": {"HSE06": [{"eV_higher": 0.13, "net_spin_moment_mu_B": 0, "new_bonds_angstrom": {"Si220–B283": 2.0, "O235–B283": 1.33, "O241–B283": 1.33}, "broken_bonds_angstrom": {"Si220–O235": 2.77, "Si220–O241": 2.92}}], "r²SCAN": [{"eV_higher": 0.28, "net_spin_moment_mu_B": 0, "new_bonds_angstrom": {"Si174–B283": 1.97, "O238–B283": 1.51, "O241–B283": 1.31}, "broken_bonds_angstrom": {"Si174–O241": 2.99}}, {"eV_higher": 0.37, "net_spin_moment_mu_B": 0, "new_bonds_angstrom": {"Si215–B283": 2.03, "O232–B283": 1.31, "O238–B283": 1.49}, "broken_bonds_angstrom": {"Si215–O232": 2.85}}, {"eV_higher": 0.5, "net_spin_moment_mu_B": 0, "new_bonds_angstrom": {"Si174–B283": 1.98, "O225–B283": 1.54, "O241–B283": 1.29}, "broken_bonds_angstrom": {"Si174–O241": 2.97}}, {"eV_higher": 1.71, "net_spin_moment_mu_B": 0, "new_bonds_angstrom": {"O225–B283": 1.49, "O236–B283": 1.37, "O241–B283": 1.33}, "broken_bonds_angstrom": {"Si220–O236": 2.36, "Si220–O241": 3.55}}]}}, {"charge": "0", "formation_energy_eV": {"HSE06": 2.44, "HISS": 2.54, "r²SCAN": 2.39}, "in_HSE06": {"net_spin_moment_mu_B": 1, "atoms": [{"atom": "B283", "bonds_angstrom": {"O241": 1.351, "O235": 1.358, "Si220": 2.017}, "bond_angles_degrees": [113.8, 119.6, 126.0], "iao_charge": 0.27}, {"atom": "Si171", "bonds_angstrom": {"C155": 1.888, "C156": 1.892, "C153": 1.903}, "bond_angles_degrees": [110.3, 111.4, 111.9], "iao_charge": 0.75, "iao_charge_in_the_clean_stack": 0.9}, {"atom": "H183", "bonds_angstrom": {"Si220": 1.459}, "iao_charge": -0.15, "iao_charge_in_the_clean_stack": -0.11}, {"atom": "Si220", "bonds_angstrom": {"H183": 1.459, "O264": 1.629, "O236": 1.651, "B283": 2.017}, "bond_angles_degrees": [101.5, 103.5, 107.7, 108.8, 110.5, 124.6], "iao_charge": 1.2, "iao_charge_in_the_clean_stack": 1.83}, {"atom": "O235", "bonds_angstrom": {"B283": 1.358, "Si218": 1.611}, "bond_angles_degrees": [144.9], "iao_charge": -0.68, "iao_charge_in_the_clean_stack": -0.92}, {"atom": "O241", "bonds_angstrom": {"B283": 1.351, "Si174": 1.629}, "bond_angles_degrees": [142.7], "iao_charge": -0.65, "iao_charge_in_the_clean_stack": -0.9}], "new_bonds_angstrom": {"H183–Si220": 1.46, "Si220–B283": 2.02, "O235–B283": 1.36, "O241–B283": 1.35}, "broken_bonds_angstrom": {"Si171–H183": 2.8, "Si220–O235": 2.85, "Si220–O241": 3.02}, "largest_move_of_a_host_atom_angstrom": {"within 5 Å": 1.54, "beyond": 0.67}, "hirshfeld_spins": {"Si171": 0.51}, "hyperfine_couplings_MHz": [{"atom": "Si171", "isotope": "Si-29", "isotropic": -555.9, "principal_values": [-694.9, -486.7, -486.2]}, {"atom": "Si220", "isotope": "Si-29", "isotropic": -66.0, "principal_values": [-68.8, -65.1, -64.2]}, {"atom": "H183", "isotope": "H-1", "isotropic": 35.1, "principal_values": [28.7, 31.7, 44.9]}, {"atom": "C155", "isotope": "C-13", "isotropic": 24.5, "principal_values": [19.3, 19.5, 34.8]}], "localised_orbitals": [{"eV": 1.02, "spin": "up", "filling": 1.0, "share_on_the_near_atoms": 0.79, "largest_shares": {"Si171": 0.43, "H183": 0.07, "C155": 0.07}}, {"eV": 3.17, "spin": "down", "filling": 0.0, "share_on_the_near_atoms": 0.68, "largest_shares": {"Si171": 0.38, "H183": 0.06}}], "included_correction_for_periodic_images_eV": 0.0, "near_atoms_angstrom": {"B283": [0.0, 0.0, 0.0], "O241": [0.3, 0.72, -1.1], "O235": [0.95, -0.19, 0.96], "Si220": [-1.83, -0.65, 0.53], "Si174": [0.15, 0.74, -2.72], "Si218": [2.02, 0.54, 1.91], "O236": [-2.1, 0.21, 1.91], "O257": [1.16, -2.39, -1.08], "O264": [-1.75, -2.25, 0.86], "H183": [-3.03, -0.54, -0.3], "O250": [2.55, 1.92, 1.24], "O225": [-2.79, 1.65, -1.14], "O222": [3.46, 0.01, -1.07], "C161": [1.44, -0.51, -3.29], "O254": [1.29, 0.88, 3.3], "Si173": [1.04, -2.26, -2.72], "C156": [-1.57, 0.25, -3.33], "Si171": [-2.01, -1.49, -2.74], "C155": [-0.7, -2.73, -3.31], "C153": [-3.75, -2.02, -3.3]}}, "change of HSE06's formation energy in a cell of twice the area, eV": -0.05, "higher_forms_without_the_electronic_search": {"r²SCAN": [{"eV_higher": 0.21, "net_spin_moment_mu_B": 1, "new_bonds_angstrom": {"Si220–B283": 2.04, "O235–B283": 1.36, "O241–B283": 1.36}, "broken_bonds_angstrom": {"Si220–O235": 2.9, "Si220–O241": 3.01}}, {"eV_higher": 0.33, "net_spin_moment_mu_B": 1, "new_bonds_angstrom": {"Si220–B283": 2.05, "O235–B283": 1.35, "O241–B283": 1.36}, "broken_bonds_angstrom": {"Si220–O235": 2.84, "Si220–O241": 3.09}}, {"eV_higher": 0.78, "net_spin_moment_mu_B": 1, "new_bonds_angstrom": {"Si220–B283": 1.99, "O225–B283": 1.38, "O241–B283": 1.37}, "broken_bonds_angstrom": {"Si219–O225": 2.95, "Si220–O241": 2.69}}, {"eV_higher": 0.89, "net_spin_moment_mu_B": 1, "new_bonds_angstrom": {"Si174–B283": 1.95, "O241–B283": 1.32}, "broken_bonds_angstrom": {"Si174–O241": 2.84}}, {"eV_higher": 0.94, "net_spin_moment_mu_B": 1, "new_bonds_angstrom": {"Si220–B283": 1.93, "O241–B283": 1.32}, "broken_bonds_angstrom": {"Si220–O241": 2.92}}, {"eV_higher": 1.06, "net_spin_moment_mu_B": 1, "new_bonds_angstrom": {"Si220–B283": 1.94, "O225–B283": 1.65, "O241–B283": 1.37}, "broken_bonds_angstrom": {"Si220–O241": 2.76}}, {"eV_higher": 1.1, "net_spin_moment_mu_B": 1, "new_bonds_angstrom": {"Si220–B283": 1.93, "O241–B283": 1.31}, "broken_bonds_angstrom": {"Si220–O241": 2.9}}, {"eV_higher": 1.33, "net_spin_moment_mu_B": 1, "new_bonds_angstrom": {"Si215–B283": 1.98, "O232–B283": 1.37, "O238–B283": 1.55}, "broken_bonds_angstrom": {"Si215–O232": 2.82}}, {"eV_higher": 2.48, "net_spin_moment_mu_B": 1, "new_bonds_angstrom": {"Si169–B283": 2.05, "Si174–O253": 1.86, "Si215–B283": 1.96, "O253–B283": 1.27}, "broken_bonds_angstrom": {"Si169–O253": 2.62, "Si215–O253": 2.89}}, {"eV_higher": 3.65, "net_spin_moment_mu_B": 1, "new_bonds_angstrom": {"Si174–B283": 2.06, "O250–B283": 1.63, "O253–B283": 1.54}}]}}, {"charge": "−1", "formation_energy_eV": {"HSE06": 5.07, "HISS": 5.66, "r²SCAN": 4.63}, "in_HSE06": {"net_spin_moment_mu_B": 0, "atoms": [{"atom": "B283", "bonds_angstrom": {"O241": 1.354, "O235": 1.37, "Si220": 2.016}, "bond_angles_degrees": [114.7, 117.9, 127.0], "iao_charge": 0.27}, {"atom": "Si171", "bonds_angstrom": {"C156": 1.976, "C155": 1.976, "C153": 2.004}, "bond_angles_degrees": [103.3, 103.3, 104.3], "iao_charge": 0.35, "iao_charge_in_the_clean_stack": 0.9}, {"atom": "H183", "bonds_angstrom": {"Si220": 1.449}, "iao_charge": -0.14, "iao_charge_in_the_clean_stack": -0.11}, {"atom": "Si220", "bonds_angstrom": {"H183": 1.449, "O264": 1.643, "O236": 1.704, "B283": 2.016}, "bond_angles_degrees": [95.7, 100.1, 105.4, 107.3, 109.1, 134.4], "iao_charge": 1.12, "iao_charge_in_the_clean_stack": 1.83}, {"atom": "O235", "bonds_angstrom": {"B283": 1.37, "Si218": 1.605}, "bond_angles_degrees": [144.2], "iao_charge": -0.68, "iao_charge_in_the_clean_stack": -0.92}, {"atom": "O241", "bonds_angstrom": {"B283": 1.354, "Si174": 1.631}, "bond_angles_degrees": [140.4], "iao_charge": -0.66, "iao_charge_in_the_clean_stack": -0.9}], "new_bonds_angstrom": {"H183–Si220": 1.45, "Si220–B283": 2.02, "O235–B283": 1.37, "O241–B283": 1.35}, "broken_bonds_angstrom": {"Si171–H183": 2.93, "Si220–O235": 2.87, "Si220–O241": 3.03}, "largest_move_of_a_host_atom_angstrom": {"within 5 Å": 1.88, "beyond": 0.67}, "localised_orbitals": [{"eV": 2.16, "spin": "both", "filling": 1.0, "share_on_the_near_atoms": 0.71, "largest_shares": {"Si171": 0.45}}], "included_correction_for_periodic_images_eV": 0.1, "near_atoms_angstrom": {"B283": [-0.05, 0.01, -0.02], "O235": [0.91, -0.2, 0.93], "O241": [0.28, 0.75, -1.11], "Si220": [-1.89, -0.66, 0.47], "Si218": [1.98, 0.52, 1.88], "O236": [-1.98, 0.18, 1.95], "Si174": [0.13, 0.74, -2.73], "O257": [1.19, -2.38, -1.08], "O264": [-1.79, -2.25, 0.89], "H183": [-3.22, -0.43, -0.04], "O250": [2.52, 1.91, 1.23], "O225": [-2.78, 1.64, -1.15], "Si171": [-2.0, -1.47, -2.48], "O222": [3.45, 0.02, -1.07], "O254": [1.26, 0.87, 3.28], "C161": [1.43, -0.51, -3.29], "Si173": [1.03, -2.26, -2.73], "C156": [-1.57, 0.25, -3.35], "C155": [-0.7, -2.72, -3.3], "C153": [-3.74, -2.01, -3.3]}}, "change of HSE06's formation energy in a cell of twice the area, eV": -0.02, "higher_forms_without_the_electronic_search": {"r²SCAN": [{"eV_higher": 0.8, "net_spin_moment_mu_B": 0, "new_bonds_angstrom": {"Si174–B283": 1.98, "Si219–B283": 1.97, "O241–B283": 1.34}, "broken_bonds_angstrom": {"Si174–O241": 2.75, "Si219–O279": 3.21}}, {"eV_higher": 0.9, "net_spin_moment_mu_B": 0, "new_bonds_angstrom": {"Si219–B283": 1.95, "Si220–B283": 1.96, "O241–B283": 1.34}, "broken_bonds_angstrom": {"Si219–O279": 3.1, "Si220–O241": 2.83}}, {"eV_higher": 1.02, "net_spin_moment_mu_B": 0, "new_bonds_angstrom": {"Si171–B283": 2.18, "Si220–B283": 1.95, "O241–B283": 1.38}, "broken_bonds_angstrom": {"Si220–O241": 2.76}}, {"eV_higher": 1.06, "net_spin_moment_mu_B": 0, "new_bonds_angstrom": {"Si169–B283": 1.95, "Si174–O253": 1.77, "Si215–B283": 1.93, "O253–B283": 1.34}, "broken_bonds_angstrom": {"Si169–O253": 2.7, "Si215–O253": 2.79}}, {"eV_higher": 2.14, "net_spin_moment_mu_B": 0, "new_bonds_angstrom": {"Si215–B283": 2.02, "O232–B283": 1.42, "O238–B283": 1.59}, "broken_bonds_angstrom": {"Si215–O232": 2.79}}]}}], "charges_tried_and_not_held": {"r²SCAN": {"−2": "an electron lay in the stack's own empty states, wholly or in part", "−3": "an electron lay in the stack's own empty states, wholly or in part"}}, "agreement_of_the_functionals": {"formation_energies_of_one_sign": "3 of 5"}, "run_times": ["r²SCAN relaxation in our DFT code (282 atoms): 48 s on 16 vCPUs (AMD EPYC).", "search of the defect's forms with the learned potential PET-MAD, 2 runs (283 atoms): 670 to 782 s each on 16 vCPUs (AMD EPYC).", "r²SCAN single point with a search for lower states in our DFT code (282 atoms): 100 s on 16 vCPUs (AMD EPYC).", "r²SCAN rough single points on the proposed forms in our DFT code, 8 runs (283 atoms): 107 to 126 s each on 16 vCPUs (AMD EPYC 9755, Intel Xeon 6975P-C).", "r²SCAN relaxation in our DFT code, 57 runs (282 to 283 atoms): 10 to 42 s each on one H100.", "relaxations with a learned potential, and not DFT, 10 runs (283 atoms): 8 to 20 s each on one shared H100.", "r²SCAN single point with a search for lower states in our DFT code, 7 runs (283 atoms): 11 to 19 s each on one H100.", "HSE06 relaxation in our DFT code (282 atoms): 221 s on 16 vCPUs (AMD EPYC).", "HSE06 single point with a search for lower states in our DFT code (282 atoms): 29 s on one H200.", "HSE06 relaxation in our DFT code, 12 runs (283 to 565 atoms): 16 to 75 s each on one H100.", "HSE06 single point with a search for lower states in our DFT code, 10 runs (283 atoms): 31 to 42 s each on one H100.", "HISS single point with a search for lower states in our DFT code, 5 runs (283 atoms): 45 to 60 s each on one H100.", "HISS single point with a search for lower states in our DFT code (282 atoms): 53 s on one H200.", "TASK single point with a search for lower states in our DFT code, 5 runs (283 atoms): 12 to 18 s each on one H100.", "TASK single point with a search for lower states in our DFT code (282 atoms): 84 s on 16 vCPUs (AMD EPYC).", "HSE06 relaxation in our DFT code (564 atoms): 32 s on one H200."]}